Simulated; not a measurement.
{"formula": "SrTiO3", "space_group": "P6_3/mmc", "property": "effective masses", "method": {"name": "r²SCAN without spin–orbit coupling or phonons, as the bare bands' conductivity masses, averaged over each edge's carriers at 300 K", "program": "The DFT code and BoltzTraP2 26.3.1", "known_error": "In our tests against HSE06 with spin–orbit coupling, r²SCAN's mean masses were 8% off for the electrons of 12 semiconductors and 13% off for the holes of nine, which were mostly too light."}, "notes": ["A carrier's mass is the harmonic mean over directions.", "The distance to the next band is the least at one k-point, among the states within 0.1 eV of the edge.", "The remaining notes are on the crystal's structure and ground state.", "The gap in r²SCAN is typically 20 to 30% too narrow, by our tests."], "caution": "The crystal's structure or ground state is in some doubt; see the notes after the results.", "structure": {"cell": {"a": 5.576, "c": 13.743}, "sites": [["Sr", "2b", 0, 0, 0.25], ["Sr", "4f", "1/3", "2/3", 0.1037], ["Ti", "2a", 0, 0, 0], ["Ti", "4f", "1/3", "2/3", 0.6532], ["O", "6h", 0.5112, 0.0224, 0.25], ["O", "12k", 0.1644, 0.3288, 0.582]], "relaxed_in": "r²SCAN", "starting_structure": "a calculated one from the Materials Project"}, "values": {"electron_mass_mₑ": 0.8, "electron_masses_by_direction_mₑ": {"in the ab plane": 0.77, "along c": 0.89}, "electron_density_of_states_mass_mₑ": 0.75, "effective_density_of_conduction_states_at_300_K_per_cm3": 1.6e+19, "conduction_bottom_at": "Γ", "distance_to_the_next_conduction_band_eV": 0.17, "hole_mass_mₑ": 1.7, "hole_masses_by_direction_mₑ": {"in the ab plane": 1.3, "along c": 3.9}, "hole_density_of_states_mass_mₑ": 1.8, "effective_density_of_valence_states_at_300_K_per_cm3": 5.8e+19, "valence_top_at": "Γ", "distance_to_the_next_valence_band_eV": 0.0}, "measured": ["Measured on SrTiO3 (Pm-3m): electron mass 1.8 mₑ (roughly, a density-of-states mass, at light doping, below 9 K, from the electronic specific heat, on Nb-doped single crystals).", "Measured on SrTiO3 (Pm-3m): electron mass 1.5 mₑ (a cyclotron mass, at a low temperature, by quantum oscillations, on electron-doped single crystals).", "Measured on SrTiO3 (phase not stated): electron mass 5.1 m_e (7.5e+19 carriers per cm³, 4.2 K, density-of-states, all ellipsoids, n-type hydrogen-reduced, magnetic susceptibility).", "Measured on SrTiO3 (Pm-3m): electron mass 1.3 m_e (density-of-states, degenerate n-type, Schottky barrier tunnelling).", "Measured on SrTiO3 (phase not stated): electron mass 5 m_e (1.4e+20 carriers per cm³, 0.3 to 4 K, density-of-states, all ellipsoids, n-type, electronic heat capacity)."], "ground_state": {"method": "r²SCAN", "program": "dft", "energy_above_hull_meV_per_atom": 47, "magnetic_order": "none"}, "notes_on_the_results": {"notes": ["The remaining notes are on the crystal's structure and ground state.", "The crystal lies 47 meV per atom above another structure of this formula, one from the Materials Project in space group I4/mcm."]}, "run_times": {"this_property": ["r²SCAN single point with band energies, 6 runs (30 atoms, 32 k-points): from 13 s (bands at 20 k-points) to 38 s (bands at 49 k-points) on 16 vCPUs (AMD EPYC), summing to 2.6 min.", "BoltzTraP2, band interpolation and Boltzmann transport (30 atoms, 12 bands, 158 irreducible k-points): 14 s on 4 vCPUs (Intel Xeon).", "Together these used 43 vCPU-minutes."]}}